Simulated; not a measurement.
{"formula": "Zr6CN3", "space_group": "R3", "property": "relaxed structure and formation energy", "method": {"name": "r²SCAN", "program": "dft", "known_error": "On compounds other than oxides and halides in our tests, it missed measured formation enthalpies by 0.06 eV per atom and volumes by 1.6% on average. Its competing phases and elements may have used any of our builds. Put on one zero, their energies agreed within 0.13 meV per atom in nine of ten, but about one magnetic run in fifty ended in another state."}, "notes": ["A learned potential took the relaxation's first steps, and DFT finished it. No distortion of lower symmetry was looked for, except any that an order of spins or orbitals brings, so the crystal may be unstable against one.", "The hull is built from a list of measured and predicted phases of these elements, in the same method. Most of those were relaxed by a learned potential and then loosely by DFT, which in a few left the potential's cell as it was.", "In our tests the cohesive energies of 22 transition metals missed by 0.4 eV per atom on average, and a compound carries its elements' errors in proportion.", "The states at the Fermi level are averaged over about 0.1 eV.", "A label such as Zr1 counts that element's sites, in the structure's order.", "The formation energy is relative to ω-Zr (lower in r²SCAN than its usual form), graphite and N₂ molecules.", "Our list of phases has no other structure of this formula, so none was compared."], "structure": {"cell": {"a": 5.675, "c": 15.818}, "sites": [["Zr", "9b", 0.0003, 0.674, 0], ["Zr", "9b", 0.0043, 0.3251, 0.4993], ["C", "3a", 0, 0, 0.0893], ["N", "3a", 0, 0, 0.4106], ["N", "3a", 0, 0, 0.588], ["N", "3a", 0, 0, 0.911]], "relaxed_in": "r²SCAN", "before_relaxation": {"source": "a calculated one from the Alexandria database", "space_group": "R3", "cell": {"a": 5.706, "c": 15.868}, "sites": [["Zr", "9b", 0.0001, 0.6741, 0], ["Zr", "9b", 0.0039, 0.3252, 0.4993], ["C", "3a", 0, 0, 0.0894], ["N", "3a", 0, 0, 0.4102], ["N", "3a", 0, 0, 0.5883], ["N", "3a", 0, 0, 0.9109]]}}, "values": {"formation_energy_eV_per_atom": -1.362, "energy_above_hull_meV_per_atom": 86, "cohesive_energy_eV_per_atom": 6.97, "band_gap_eV": 0.0, "states_at_fermi_level_per_eV_per_atom": 0.61, "unenhanced_sommerfeld_coefficient_mJ_per_K2_per_mol_of_atoms": 1.45, "density_g_per_cm3": 6.79, "volume_Å3_per_atom": 14.71, "magnetic_order": "none", "dimensions_of_bonding": 3, "is_polar": true, "nearest_neighbours_Å": {"Zr–N": 2.27, "Zr–C": 2.29}, "neighbours": {"Zr1": "3 N (1 at 2.27, 1 at 2.28 and 1 at 2.33 Å), 1 C at 2.33 Å and 12 Zr at 3.21 to 3.31 Å", "Zr2": "3 N (1 at 2.27 and 2 at 2.31 Å), 1 C at 2.29 Å and 12 Zr at 3.17 to 3.36 Å", "C": "6 Zr (3 at 2.29 and 3 at 2.33 Å)", "N1": "6 Zr (3 at 2.27 and 3 at 2.31 Å)", "N2": "6 Zr (3 at 2.28 and 3 at 2.31 Å)", "N3": "6 Zr (3 at 2.27 and 3 at 2.33 Å)"}, "lowest_mixture_of_other_formulas": [{"formula": "Zr2N", "space_group": "P4_2/mnm", "share_of_atoms": 0.5, "formation_energy_eV_per_atom": -1.38, "structure_is_from": "the Materials Project"}, {"formula": "Zr6C3N2", "space_group": "C2/m", "share_of_atoms": 0.367, "formation_energy_eV_per_atom": -1.358, "structure_is_by_analogy": true}, {"formula": "ZrN", "space_group": "P6_3/mmc", "share_of_atoms": 0.133, "formation_energy_eV_per_atom": -1.953, "structure_is_from": "our own calculations"}], "energy_above_that_mixture_meV_per_atom": 86}, "notes_on_the_results": {"notes": ["Through its 1 C and 3 N, each Zr shares edges with 4 Zr, and corners with 12 Zr (Zr–N/C–Zr 90 to 176°).", "The ZrN in the mixture lies 16 meV per atom below a measured form, which is in space group Fm-3m (COD 1538058).", "Weak moments appear on a coarse mesh of k-points, but not on the finest."]}, "run_times": {"relaxation_and_ground_state": ["The learned potential PET-MAD, first guess at the structure, which DFT may not use (10 atoms): 10 s on 4 vCPUs (AMD EPYC).", "r²SCAN single point, 9 runs: from 7 s (10 atoms, 6×6×6 k-mesh, light settings) to 1.9 min (10 atoms, 6×6×6 k-mesh, spin-polarised, light settings) on 4 vCPUs, summing to 5.6 min.", "r²SCAN single point (10 atoms, 9×9×9 k-mesh, spin-polarised): 58 s on 16 vCPUs (Intel Xeon).", "r²SCAN relaxation, 2 runs (10 atoms, 320 k-points, spin-polarised, 5 steps): 18 s to 1.9 min each on 16 vCPUs.", "r²SCAN single point with band energies (10 atoms, 7×7×7 k-mesh, bands at 294 k-points): 11 s on 16 vCPUs (AMD EPYC).", "Together these used 76 vCPU-minutes."]}}